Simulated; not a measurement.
{"formula": "BaCa2Ga", "space_group": "Cmcm", "property": "magnetic moments under pressure", "method": {"name": "r²SCAN, from cells of slightly less and more volume with the shape and atoms relaxed, at 0 K", "program": "dft", "known_error": "In our tests of r²SCAN on three strongly magnetic metals, the net moment's fall with pressure was within 12% of the measured one in two of them, but three times too small in YFe₂, and in 29 crystals whose d ln m/d ln V was 1 or more, another meta-GGA found no magnetic order in half, and typically differed by a factor of two in the rest."}, "caution": "The crystal's structure or ground state is in some doubt; see the notes after the results.", "values": {"hydrostatic_bulk_modulus_GPa": 20.2}, "structure": {"cell": {"a": 5.309, "b": 13.284, "c": 8.57}, "sites": [["Ba", "4c", 0, 0.0543, 0.25], ["Ca", "8f", 0, 0.3353, 0.0475], ["Ga", "4c", 0, 0.7946, 0.25]], "relaxed_in": "r²SCAN", "starting_structure": "a calculated one from the Alexandria database"}, "ground_state": {"method": "r²SCAN", "program": "dft", "energy_above_hull_meV_per_atom": 12, "magnetic_order": "ferromagnetic", "kind_of_order_is_decided_in_this_method": false}, "notes_on_the_results": {"notes": ["With 2% less and more volume (steps of 0.02 in ln V), and the shape and atoms relaxed, in the same magnetic order, the pressure changes by +0.42 and −0.39 GPa, which is a bulk modulus of 20.2 GPa. Each 1% of volume changes a by 0.20%, b by 0.36% and c by 0.44%.", "The integral of the spin density's size, which is 0.26 μB per atom, changes by +0.27% when squeezed and by −0.24% when stretched, so d ln m/d ln V is −0.13. The net moment changes by +0.004 and −0.003 μB per formula unit.", "The remaining notes are on the crystal's structure and ground state.", "The magnetic order is undecided, since a rougher run with opposed spins, which are slight within the atomic spheres, ended near or below parallel spins and wasn't followed up. DFT often gives a metal weak moments that the real one lacks, so this one's may not be real."]}, "run_times": {"this_property": ["r²SCAN relaxation in a fixed cell, 8 runs (8 atoms, 288 k-points, spin-polarised): from 25 s (1 step) to 55 s (4 steps) on 16 vCPUs (AMD EPYC), summing to 5.1 min."]}}